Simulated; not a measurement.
{"material": "MoSeTe on Mo₀.₇₅W₀.₂₅S₂", "family": "stacked monolayers of transition-metal dichalcogenides", "design": {"first": "Mo0.75W0.25S2", "second": "MoSeTe"}, "what": "The band offsets of one monolayer on another. The barrier for an electron is the second sheet's conduction edge less the first's, and for a hole the first's valence edge less the second's. Where a sheet's two faces are of different elements, the one named last faces the other sheet. A polar sheet's free structure may be given either way up. No sheet's stability was tested. Structures are Cartesian, in Å.", "method": "Each free sheet is relaxed in r²SCAN+rVV10 within its structure type, after a rough relaxation in PBEsol. Its band edges against the vacuum are HSE06's, with r²SCAN's shift by spin–orbit coupling. A slightly strained common cell, relaxed in r²SCAN+rVV10, adds the dipole that joining makes. It stands for a twisted or incommensurate stack, on which the spacing and binding depend. The sheets' mixing of states and screening of each other are left out, as are excitons, and an alloy is one ordered cell. All is in VASP, without spin polarisation.", "check_against_measurements": {"summary": "Five measured barriers for electrons, all between dichalcogenides of Mo, W or Pt, were missed by 0.07 eV on average, and the difference between two that share a sheet by 0.13 eV, against 0.29 for predicting no change. Three are differences of excitons' energies that neglect their binding, so are probably too small (Baranowski 2017, Catanzaro 2023, Zhao 2024), one is converted from a valence offset (Li 2021, with Goryca 2019's gaps), and the only one from tunnelling spectra was missed by 0.26 eV (Zhang 2025). No polar sheet, no sheet of Zr, Hf or Pd, and no gap or binding energy was checked.", "properties": {"barrier for electrons": {"bar": "missed, with only five measured junctions and four independent changes, where it asks for six of each (their error in a change was 0.13 eV, against 0.29 for predicting none)", "least_change_taken_as_resolved": "0.3 eV"}}, "failed": {"barrier for holes": "an error in a change of 1.12 eV, against a bar of 0.35 and 1.07 for predicting no change, mostly through three doubtful measurements among nine"}}, "first": {"name": "Mo0.75W0.25S2", "formula": "Mo3WS8", "structure_type": "trigonal prisms, with the metals ordered in a 2×2 cell", "edges_against_the_facing_vacuum_eV": {"r2SCAN": {"valence": -6.063, "conduction": -4.268}, "HSE06": {"valence": -6.303, "conduction": -4.122}, "HSE06_with_spin_orbit_shift": {"valence": -6.196, "conduction": -4.132}}, "edges_in_this_cell's_zone": ["K", "K"], "gap_eV": 2.064, "least_direct_gap_eV": 2.064, "vacuum_rise_from_far_to_facing_side_eV": 0.0, "before_relaxing": {"symbols": ["S", "Mo", "S", "S", "Mo", "S", "S", "Mo", "S", "S", "W", "S"], "cell": [[6.3142, 0.0, 0.0], [-3.1571, 5.468258, 0.0], [0.0, 0.0, 17.153204]], "positions": [[-0.0, 1.822753, 7.0], [0.0, 0.0, 8.576602], [-0.0, 1.822753, 10.153204], [-1.57855, 4.556881, 7.0], [-1.57855, 2.734129, 8.576602], [-1.57855, 4.556881, 10.153204], [3.1571, 1.822753, 7.0], [3.1571, 0.0, 8.576602], [3.1571, 1.822753, 10.153204], [1.57855, 4.556881, 7.0], [1.57855, 2.734129, 8.576602], [1.57855, 4.556881, 10.153204]]}, "relaxed": {"symbols": ["S", "Mo", "S", "S", "Mo", "S", "S", "Mo", "S", "S", "W", "S"], "cell": [[6.349669, 0.0, 0.0], [-3.174834, 5.498974, 0.0], [0.0, 0.0, 17.115936]], "positions": [[0.002438, 1.834399, 7.001207], [-3.170105, 5.496244, 8.557968], [0.002438, 1.834399, 10.114729], [-1.587417, 4.582479, 7.0], [-1.587417, 2.754948, 8.557968], [-1.587417, 4.582479, 10.115936], [3.172396, 1.834399, 7.001207], [-0.00473, 5.496244, 8.557968], [3.172396, 1.834399, 10.114729], [1.587417, 4.579663, 7.001207], [1.587417, 2.749487, 8.557968], [1.587417, 4.579663, 10.114729]]}}, "second": {"name": "MoSeTe", "formula": "MoTeSe", "structure_type": "trigonal prisms, like MoS₂", "edges_against_the_facing_vacuum_eV": {"r2SCAN": {"valence": -4.926, "conduction": -3.547}, "HSE06": {"valence": -5.104, "conduction": -3.388}, "HSE06_with_spin_orbit_shift": {"valence": -4.988, "conduction": -3.395}}, "edges_in_this_cell's_zone": ["K", "K"], "gap_eV": 1.592, "least_direct_gap_eV": 1.592, "vacuum_rise_from_far_to_facing_side_eV": -0.82, "before_relaxing": {"symbols": ["Se", "Mo", "Te"], "cell": [[3.3536, 0.0, 0.0], [-1.6768, 2.904303, 0.0], [0.0, 0.0, 17.613473]], "positions": [[-0.0, 1.936202, 7.0], [0.0, 0.0, 8.674731], [-0.0, 1.936202, 10.613473]]}, "relaxed": {"symbols": ["Se", "Mo", "Te"], "cell": [[3.423682, 0.0, 0.0], [-1.711841, 2.964995, 0.0], [0.0, 0.0, 17.458476]], "positions": [[-0.0, 1.976664, 7.0], [-0.0, 0.0, 8.606471], [-0.0, 1.976664, 10.458476]]}}, "alignment": "type II, with electrons in Mo₀.₇₅W₀.₂₅S₂ and holes in MoSeTe, 0.97 eV apart", "barriers_from_first_into_second_eV": {"electron": 0.626, "hole": -1.098}, "stack": {"principal_strains": [[-0.0139, -0.0139], [0.0145, 0.0145]], "spacing_A": 3.658, "rigid_binding_meV_per_A2": 17.65, "rise_of_second_sheet_by_the_dipole_eV": -0.11, "before_relaxing": {"symbols": ["S", "Mo", "S", "S", "Mo", "S", "S", "Mo", "S", "S", "W", "S", "S", "Mo", "S", "S", "Mo", "S", "S", "Mo", "S", "S", "W", "S", "S", "Mo", "S", "S", "Mo", "S", "S", "Mo", "S", "S", "W", "S", "S", "Mo", "S", "S", "Mo", "S", "S", "Mo", "S", "S", "W", "S", "Se", "Mo", "Te", "Se", "Mo", "Te", "Se", "Mo", "Te", "Se", "Mo", "Te", "Se", "Mo", "Te", "Se", "Mo", "Te", "Se", "Mo", "Te", "Se", "Mo", "Te", "Se", "Mo", "Te", "Se", "Mo", "Te", "Se", "Mo", "Te", "Se", "Mo", "Te", "Se", "Mo", "Te"], "cell": [[12.523058, 0.0, 0.0], [-6.261529, 10.845285, 0.0], [0.0, 0.0, 24.066412]], "positions": [[0.002404, 1.808936, 7.001207], [-3.126101, 5.41995, 8.557968], [0.002404, 1.808936, 10.114729], [-1.565382, 4.518869, 7.0], [-1.565382, 2.716706, 8.557968], [-1.565382, 4.518869, 10.115936], [3.12836, 1.808936, 7.001207], [-0.004665, 5.41995, 8.557968], [3.12836, 1.808936, 10.114729], [1.565382, 4.516092, 7.001207], [1.565382, 2.711321, 8.557968], [1.565382, 4.516092, 10.114729], [-3.12836, 7.231578, 7.001207], [-6.256866, 10.842593, 8.557968], [-3.12836, 7.231578, 10.114729], [-4.696147, 9.941512, 7.0], [-4.696147, 8.139349, 8.557968], [-4.696147, 9.941512, 10.115936], [-0.002405, 7.231578, 7.001207], [-3.135429, 10.842593, 8.557968], [-0.002405, 7.231578, 10.114729], [-1.565383, 9.938735, 7.001207], [-1.565383, 8.133964, 8.557968], [-1.565383, 9.938735, 10.114729], [6.263933, 1.808936, 7.001207], [3.135428, 5.41995, 8.557968], [6.263933, 1.808936, 10.114729], [4.696147, 4.518869, 7.0], [4.696147, 2.716706, 8.557968], [4.696147, 4.518869, 10.115936], [9.389889, 1.808936, 7.001207], [6.256864, 5.41995, 8.557968], [9.389889, 1.808936, 10.114729], [7.826911, 4.516092, 7.001207], [7.826911, 2.711321, 8.557968], [7.826911, 4.516092, 10.114729], [3.133169, 7.231578, 7.001207], [0.004663, 10.842593, 8.557968], [3.133169, 7.231578, 10.114729], [1.565382, 9.941512, 7.0], [1.565382, 8.139349, 8.557968], [1.565382, 9.941512, 10.115936], [6.259124, 7.231578, 7.001207], [3.1261, 10.842593, 8.557968], [6.259124, 7.231578, 10.114729], [4.696146, 9.938735, 7.001207], [4.696146, 8.133964, 8.557968], [4.696146, 9.938735, 10.114729], [7.053185, 5.731684, 17.066412], [7.534841, 7.678274, 15.459941], [7.053185, 5.731684, 13.607936], [8.016497, 2.394673, 17.066412], [8.498153, 4.341263, 15.459941], [8.016497, 2.394673, 13.607936], [2.71828, 9.902947, 17.066412], [9.461465, 1.004253, 15.459941], [2.71828, 9.902947, 13.607936], [3.681592, 6.565937, 17.066412], [4.163249, 8.512527, 15.459941], [3.681592, 6.565937, 13.607936], [4.644905, 3.228926, 17.066412], [5.126561, 5.175516, 15.459941], [4.644905, 3.228926, 13.607936], [-0.653312, 10.7372, 17.066412], [6.089873, 1.838505, 15.459941], [-0.653312, 10.7372, 13.607936], [0.31, 7.400189, 17.066412], [0.791656, 9.346779, 15.459941], [0.31, 7.400189, 13.607936], [1.273312, 4.063178, 17.066412], [1.754968, 6.009769, 15.459941], [1.273312, 4.063178, 13.607936], [2.236624, 0.726168, 17.066412], [2.71828, 2.672758, 15.459941], [2.236624, 0.726168, 13.607936], [-3.061593, 8.234442, 17.066412], [-2.579936, 10.181032, 15.459941], [-3.061593, 8.234442, 13.607936], [-2.098281, 4.897431, 17.066412], [-1.616624, 6.844021, 15.459941], [-2.098281, 4.897431, 13.607936], [11.38809, 1.56042, 17.066412], [-0.653312, 3.507011, 15.459941], [11.38809, 1.56042, 13.607936], [6.089873, 9.068695, 17.066412], [0.31, 0.17, 15.459941], [6.089873, 9.068695, 13.607936]]}, "relaxed": {"symbols": ["S", "Mo", "S", "S", "Mo", "S", "S", "Mo", "S", "S", "W", "S", "S", "Mo", "S", "S", "Mo", "S", "S", "Mo", "S", "S", "W", "S", "S", "Mo", "S", "S", "Mo", "S", "S", "Mo", "S", "S", "W", "S", "S", "Mo", "S", "S", "Mo", "S", "S", "Mo", "S", "S", "W", "S", "Se", "Mo", "Te", "Se", "Mo", "Te", "Se", "Mo", "Te", "Se", "Mo", "Te", "Se", "Mo", "Te", "Se", "Mo", "Te", "Se", "Mo", "Te", "Se", "Mo", "Te", "Se", "Mo", "Te", "Se", "Mo", "Te", "Se", "Mo", "Te", "Se", "Mo", "Te", "Se", "Mo", "Te"], "cell": [[12.523058, 0.0, 0.0], [-6.261529, 10.845285, 0.0], [0.0, 0.0, 24.231158]], "positions": [[0.001411, 1.808022, 7.00218], [-3.125994, 5.418317, 8.573361], [0.004555, 1.809943, 10.146867], [-1.565158, 4.517721, 7.0], [-1.564407, 2.714466, 8.573813], [-1.561672, 4.516067, 10.143108], [3.129931, 1.808439, 7.00315], [-0.003768, 5.419737, 8.56969], [3.131176, 1.811413, 10.149135], [1.565754, 4.517453, 7.000439], [1.566287, 2.712448, 8.573693], [1.567319, 4.521311, 10.140132], [-3.1305, 7.230894, 7.001656], [-6.257063, 10.84257, 8.576321], [-3.129366, 7.227033, 10.145057], [-4.695877, 9.941257, 7.002263], [-4.696287, 8.13837, 8.575696], [-4.695179, 9.940693, 10.151488], [-0.00174, 7.231277, 7.000221], [-3.135679, 10.843478, 8.575895], [-0.003738, 7.229154, 10.137883], [-1.566462, 9.940683, 7.002351], [-1.567587, 8.133567, 8.572431], [-1.568535, 9.938346, 10.147974], [6.2625, 1.808784, 7.003622], [3.136155, 5.422029, 8.572522], [6.261884, 1.809172, 10.152975], [4.697397, 4.518819, 7.001857], [4.69675, 2.717443, 8.576031], [4.697856, 4.521877, 10.150686], [9.390695, 1.807802, 7.003368], [6.258487, 5.420561, 8.575931], [9.392085, 1.806602, 10.149875], [7.826428, 4.516796, 7.003067], [7.826878, 2.710443, 8.576307], [7.828822, 4.51458, 10.150371], [3.132178, 7.231964, 7.001366], [0.002291, 10.843136, 8.575545], [3.128643, 7.233921, 10.143996], [1.565312, 9.941966, 7.001475], [1.563969, 8.139485, 8.571837], [1.561204, 9.940787, 10.148912], [6.260332, 7.231054, 7.003373], [3.125791, 10.842304, 8.57581], [6.2603, 7.230728, 10.149588], [4.695794, 9.940192, 7.003059], [4.69593, 8.134933, 8.575383], [4.693998, 9.940477, 10.150043], [7.052325, 5.731902, 17.230747], [7.534562, 7.678428, 15.638782], [7.052391, 5.731155, 13.803569], [8.016308, 2.394894, 17.230555], [8.496355, 4.341458, 15.640254], [8.01455, 2.395879, 13.801893], [2.719833, 9.902697, 17.230813], [9.460891, 1.00489, 15.639562], [2.720898, 9.903372, 13.804604], [3.681989, 6.566003, 17.230564], [4.164379, 8.512213, 15.639023], [3.684457, 6.561719, 13.806925], [4.644897, 3.228442, 17.230606], [5.126911, 5.173789, 15.639875], [4.645541, 3.225685, 13.802896], [-0.653515, 10.737773, 17.230831], [6.090333, 1.838747, 15.640071], [-0.649939, 10.739983, 13.803961], [0.309782, 7.400284, 17.230991], [0.793229, 9.348367, 15.640719], [0.31271, 7.401823, 13.811003], [1.273728, 4.06348, 17.231158], [1.755923, 6.008957, 15.640999], [1.271313, 4.059808, 13.809734], [2.236411, 0.724963, 17.230374], [2.718741, 2.671067, 15.640072], [2.236345, 0.725461, 13.803484], [-3.061662, 8.23476, 17.230403], [-2.579007, 10.181991, 15.639336], [-3.060568, 8.238407, 13.805834], [-2.098491, 4.897416, 17.230806], [-1.617037, 6.845197, 15.640795], [-2.102397, 4.899676, 13.808562], [11.387833, 1.560483, 17.230616], [-0.654812, 3.506559, 15.640653], [11.384058, 1.56039, 13.804973], [6.090309, 9.068782, 17.229987], [0.309639, 0.169774, 15.638408], [6.090598, 9.068094, 13.802969]]}}, "run_times": ["r²SCAN+rVV10 relaxation of a free sheet in VASP, on 5×5 k-points (12 atoms): 1,232 s on 16 vCPUs (AMD EPYC).", "r²SCAN and HSE06 bands of a free sheet in VASP, on 6×6 k-points (12 atoms): 206 s on 60 vCPUs (Intel Xeon).", "r²SCAN bands of a free sheet with spin–orbit coupling in VASP, on 6×6 k-points (12 atoms): 203 s on 60 vCPUs (Intel Xeon).", "r²SCAN+rVV10 relaxation of a free sheet in VASP, on 9×9 k-points (3 atoms): 276 s on 16 vCPUs (Intel Xeon).", "r²SCAN and HSE06 bands of a free sheet in VASP, on 18×18 k-points (3 atoms): 312 s on 16 vCPUs (Intel Xeon).", "r²SCAN bands of a free sheet with spin–orbit coupling in VASP, on 36×36 k-points (3 atoms): 416 s on 16 vCPUs (Intel Xeon).", "r²SCAN+rVV10 search for the stack's spacing in VASP, on 2×2 k-points (87 atoms): 1,670 s on 60 vCPUs (Intel Xeon).", "r²SCAN+rVV10 relaxation of the stack in VASP, on 2×2 k-points (87 atoms): 3,061 s on 60 vCPUs (AMD EPYC).", "r²SCAN+rVV10 energy and dipole of the stack in VASP, on 2×2 k-points (87 atoms): 1,259 s on 60 vCPUs (AMD EPYC).", "r²SCAN+rVV10 energy and dipole of the stack's lower sheet in VASP, on 2×2 k-points (48 atoms): 693 s on 60 vCPUs (AMD EPYC).", "r²SCAN+rVV10 energy and dipole of the stack's upper sheet in VASP, on 2×2 k-points (39 atoms): 895 s on 60 vCPUs (AMD EPYC)."]}